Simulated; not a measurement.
{"formula": "Rb2KInCl6", "space_group": "P2_1/c", "property": "Bader charges", "method": {"name": "r²SCAN+rVV10, with Bader's analysis of the density", "program": "our DFT code", "known_error": "In our tests on over 100 crystals, our DFT code's and VASP's mean charges of an element differed by 0.01 e in the median, and by about 0.3 e at most, in perchlorates, where our DFT code's match a calculation with all the electrons."}, "notes": ["A Bader charge is not an oxidation state: in a salt it's usually smaller, and in an alloy it also counts how the atoms share the space.", "Our own script averages the atoms' charges, and gives any maximum of the density on a bond between two like atoms of a non-metal or metalloid to those atoms.", "The remaining notes are on the crystal's structure and ground state.", "The gap of a halide in r²SCAN+rVV10 is typically 25 to 35% too narrow, by our tests."], "caution": "The crystal's structure or ground state is in some doubt; see the notes after the results.", "values": {"mean_charges_e": {"Rb": 0.88, "K": 0.85, "In": 1.76, "Cl": -0.73}, "mean_basin_volumes_Å3": {"Rb": 28.7, "K": 20.1, "In": 13.4, "Cl": 34.9}}, "structure": {"cell": {"a": 7.326, "b": 7.788, "c": 12.953, "beta": 124.56}, "sites": [["Rb", "4e", 0.2767, 0.0725, 0.7523], ["K", "2a", 0, 0, 0], ["In", "2d", 0.5, 0, 0.5], ["Cl", "4e", 0.1838, 0.0208, 0.2725], ["Cl", "4e", 0.2581, 0.6734, 0.043], ["Cl", "4e", 0.3766, 0.2231, 0.0461]], "relaxed_in": "r²SCAN+rVV10", "starting_structure": "a calculated one from the Alexandria database"}, "ground_state": {"method": "r²SCAN+rVV10", "program": "our DFT code", "energy_above_hull_meV_per_atom": 14, "magnetic_order": "none"}, "notes_on_the_results": {"notes": ["The remaining notes are on the crystal's structure and ground state.", "Learned potentials relaxed some other structures of this formula and put them higher, and DFT didn't calculate them, so one may still be lower."]}, "run_times": {"this_property": ["Our DFT code, r²SCAN+rVV10 single point with Bader charges (20 atoms, 72 k-points): 9 s on 16 vCPUs (AMD EPYC)."]}}